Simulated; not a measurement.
{"formula": "Cs2LaLuS4", "space_group": "P-3m1", "property": "band gap", "method": {"name": "HSE06, without phonons or spin–orbit coupling, but for the values that name the coupling", "program": "dft", "known_error": "In our tests on 150 semiconductors to which it gave 1 to 4 eV, HSE06 missed the measured gap by 0.3 eV on average, and was up to about 1 eV too narrow in ionic ones."}, "notes": ["In our tests on 16 gaps under 4 eV, HSE06 with the coupling was 0.2 eV narrower than measured on average, and it can be 1 eV narrower in an ionic crystal."], "values": {"band_gap_eV": 3.1, "gap_type": "indirect", "valence_top_at": "Γ", "conduction_bottom_at": "M", "least_direct_gap_eV": 3.49, "least_direct_gap_at": "M", "band_gap_with_spin_orbit_eV": 3.05}, "structure": {"cell": {"a": 4.136, "c": 16.044}, "sites": [["Cs", "2d", "1/3", "2/3", 0.2569], ["La", "1a", 0, 0, 0], ["Lu", "1b", 0, 0, 0.5], ["S", "2d", "1/3", "2/3", 0.5858], ["S", "2d", "1/3", "2/3", 0.9]], "relaxed_in": "r²SCAN+rVV10", "starting_structure": "a calculated one from the Open Quantum Materials Database"}, "ground_state": {"method": "r²SCAN+rVV10", "program": "dft", "energy_above_hull_meV_per_atom": 28, "band_gap_eV": 2.52, "magnetic_order": "none"}, "notes_on_the_results": {"notes": ["The gap with spin–orbit coupling is HSE06's, less the 0.05 eV that the coupling takes from the gap in r²SCAN on this structure."]}, "run_times": {"this_property": ["HSE06 single point (8 atoms, 72 k-points): 10 s on 16 vCPUs (AMD EPYC).", "r²SCAN single point, 2 runs (8 atoms): 7 s (72 k-points) and 12 s (225 k-points) on 4 vCPUs (Intel Xeon).", "r²SCAN single point with band energies, 2 runs (8 atoms, 72 k-points): 9 s (bands at 11 k-points) and 21 s (bands at 60 k-points) on 4 vCPUs (Intel Xeon).", "r²SCAN+SOC single point with band energies (8 atoms, 72 k-points, with a search for the band edges over many further k-points): 12 s on 16 vCPUs (Intel Xeon).", "Together these used 9.1 vCPU-minutes.", "Of these, the runs added for a study of the band edges with spin–orbit coupling (methods run: r²SCAN, r²SCAN+SOC) used 6.5 vCPU-minutes.", "A calculation may also rest on runs that weren't added for it."]}}